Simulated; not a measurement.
{"material": "amorphous Ge₀.₉Ta₀.₁O₂.₀₅ on 4H-SiC", "family": "amorphous insulators on GaN and silicon carbide", "design": {"channel": "4H-SiC", "host": "Ge", "guest": "Ta", "share": 0.1, "nitrogen": 0}, "what": "one periodic stack of amorphous Ge₀.₉Ta₀.₁O₂.₀₅ and 4H-SiC(0001), with two interfaces", "formula": "Ta4C120Ge32H24O86Si120", "method": "Quenched from the melt with the learned potential PET-MAD, and partly relaxed in r²SCAN with the channel's inner planes held. The barriers use this stack's line-up, HSE06 edges for the channel, and dielectric-dependent PBE0 edges for the vibrating glass. The channel is two mirrored halves, whose backs are capped with hydrogen and face each other across a gap.", "check_against_measurements": {"summary": "Barriers for holes were compared with 18 photoemission values from three groups, mostly of simple oxides on GaN. A change of insulator within one group's values was 0.63 eV off, against 1.03 eV for predicting no change, but among the metal oxides alone it was hardly better than predicting no change. Barriers for electrons failed the same check (1.6 eV off, no better than no change), and oxynitrides, the interface's own dipole and the other properties are unchecked.", "properties": {"barrier for holes": {"bar": "missed, with an error in a change of 0.63 eV, where 0.5 was allowed and predicting no change gives 1.03", "least_change_taken_as_resolved": "0.65 eV"}}, "failed": {"barrier for electrons": "an error in a change of 1.63 eV, against a bar of 0.50 and 1.60 for predicting no change"}}, "known_limit": "Against 12 measured cases on GaN and SiC, ten of this method's conduction edges were within about 0.8 eV, as often high as low. MgO's was about 3 eV too low, and that of an oxide of Al and Ti 1.5 eV too high. So a change in the barrier for electrons between insulators was no better than predicting none.", "caveats": ["By our own rule, a cell is partly crystallised if its cations' strongest Bragg peak is over half a perfect crystal's. Glassy ones have 0.15 to 0.4 of it, and some lie between.", "The hybrid's gaps of these glasses can miss those of real films by about 2 eV either way. Silica's is 9.9 eV against a measured 8.9 (Afanas'ev and Stesmans, 2000), and MgO's barriers on GaN are 2.3 eV for holes and 0.1 for electrons, against a measured 1.2 and 2.8 (Supardan and colleagues, 2019)."], "quench_ps": 14.7, "partly_crystallised": false, "strongest_bragg_peak_of_the_cations": 0.228, "barriers_ev": {"electrons": -0.246, "holes": 3.744}, "r2scan_gap_at_one_k_point_ev": 1.876, "largest_force_left_ev_angstrom": 0.421, "structure_from_learned_potential": {"lattice_angstrom": [[9.228, 5.328, 0.0], [-9.228, 5.328, 0.0], [0.0, 0.0, 47.494]], "sites_fractional": [["Si", 0.0031, 0.5033, 0.5771], ["Si", 0.168, 0.8335, 0.5786], ["Si", 0.0041, 0.0101, 0.5788], ["Si", 0.1638, 0.3372, 0.575], ["Si", 0.3322, 0.6659, 0.5749], ["Si", 0.3329, 0.1734, 0.5772], ["Si", 0.5027, 0.5077, 0.5772], ["Si", 0.6665, 0.8394, 0.5746], ["Si", 0.5026, 0.9988, 0.5771], ["Si", 0.6614, 0.3264, 0.5793], ["Si", 0.8267, 0.6708, 0.5805], ["Si", 0.8358, 0.1732, 0.5754], ["C", 0.1658, 0.6691, 0.5632], ["C", 0.3339, 0.0033, 0.5655], ["C", 0.1674, 0.1712, 0.5629], ["C", 0.3338, 0.5005, 0.563], ["C", 0.4976, 0.8333, 0.5622], ["C", 0.502, 0.3377, 0.5647], ["C", 0.668, 0.6715, 0.5632], ["C", 0.8369, 0.0058, 0.5635], ["C", 0.6661, 0.1671, 0.5632], ["C", 0.831, 0.5014, 0.5671], ["C", 0.9995, 0.836, 0.5669], ["C", 0.0001, 0.3389, 0.5621], ["Si", 0.1661, 0.6671, 0.5238], ["Si", 0.3332, 0.0005, 0.5248], ["Si", 0.1667, 0.1671, 0.5238], ["Si", 0.3337, 0.4998, 0.5237], ["Si", 0.4995, 0.8334, 0.5233], ["Si", 0.5005, 0.3341, 0.5246], ["Si", 0.6673, 0.6671, 0.524], ["Si", 0.8346, 0.0012, 0.524], ["Si", 0.6663, 0.1669, 0.524], ["Si", 0.8324, 0.5003, 0.5254], ["Si", 0.9995, 0.8336, 0.5255], ["Si", 0.9999, 0.3345, 0.5232], ["C", 0.1667, 0.5, 0.5108], ["C", 0.3333, 0.8333, 0.5108], ["C", 0.1667, 1.0, 0.5108], ["C", 0.3333, 0.3333, 0.5108], ["C", 0.5, 0.6667, 0.5108], ["C", 0.5, 0.1667, 0.5108], ["C", 0.6667, 0.5, 0.5108], ["C", 0.8333, 0.8333, 0.5108], ["C", 0.6667, 1.0, 0.5108], ["C", 0.8333, 0.3333, 0.5108], ["C", 0.0, 0.6667, 0.5108], ["C", 0.0, 0.1667, 0.5108], ["Si", 0.1667, 0.5, 0.471], ["Si", 0.3333, 0.8333, 0.471], ["Si", 0.1667, 1.0, 0.471], ["Si", 0.3333, 0.3333, 0.471], ["Si", 0.5, 0.6667, 0.471], ["Si", 0.5, 0.1667, 0.471], ["Si", 0.6667, 0.5, 0.471], ["Si", 0.8333, 0.8333, 0.471], ["Si", 0.6667, 1.0, 0.471], ["Si", 0.8333, 0.3333, 0.471], ["Si", 0.0, 0.6667, 0.471], ["Si", 0.0, 0.1667, 0.471], ["C", 0.1667, 0.6667, 0.4577], ["C", 0.3333, 0.0, 0.4577], ["C", 0.1667, 0.1667, 0.4577], ["C", 0.3333, 0.5, 0.4577], ["C", 0.5, 0.8333, 0.4577], ["C", 0.5, 0.3333, 0.4577], ["C", 0.6667, 0.6667, 0.4577], ["C", 0.8333, 0.0, 0.4577], ["C", 0.6667, 0.1667, 0.4577], ["C", 0.8333, 0.5, 0.4577], ["C", 0.0, 0.8333, 0.4577], ["C", 0.0, 0.3333, 0.4577], ["Si", 0.1667, 0.6667, 0.4179], ["Si", 0.3333, 0.0, 0.4179], ["Si", 0.1667, 0.1667, 0.4179], ["Si", 0.3333, 0.5, 0.4179], ["Si", 0.5, 0.8333, 0.4179], ["Si", 0.5, 0.3333, 0.4179], ["Si", 0.6667, 0.6667, 0.4179], ["Si", 0.8333, 0.0, 0.4179], ["Si", 0.6667, 0.1667, 0.4179], ["Si", 0.8333, 0.5, 0.4179], ["Si", 0.0, 0.8333, 0.4179], ["Si", 0.0, 0.3333, 0.4179], ["C", 1.0, 0.5, 0.4048], ["C", 0.1667, 0.8333, 0.4048], ["C", 0.0, 0.0, 0.4048], ["C", 0.1667, 0.3333, 0.4048], ["C", 0.3333, 0.6667, 0.4048], ["C", 0.3333, 0.1667, 0.4048], ["C", 0.5, 0.5, 0.4048], ["C", 0.6667, 0.8333, 0.4048], ["C", 0.5, 1.0, 0.4048], ["C", 0.6667, 0.3333, 0.4048], ["C", 0.8333, 0.6667, 0.4048], ["C", 0.8333, 0.1667, 0.4048], ["Si", 1.0, 0.5, 0.3649], ["Si", 0.1667, 0.8333, 0.3649], ["Si", 0.0, 0.0, 0.3649], ["Si", 0.1667, 0.3333, 0.3649], ["Si", 0.3333, 0.6667, 0.3649], ["Si", 0.3333, 0.1667, 0.3649], ["Si", 0.5, 0.5, 0.3649], ["Si", 0.6667, 0.8333, 0.3649], ["Si", 0.5, 1.0, 0.3649], ["Si", 0.6667, 0.3333, 0.3649], ["Si", 0.8333, 0.6667, 0.3649], ["Si", 0.8333, 0.1667, 0.3649], ["C", 0.1667, 0.6667, 0.3517], ["C", 0.3333, 0.0, 0.3517], ["C", 0.1667, 0.1667, 0.3517], ["C", 0.3333, 0.5, 0.3517], ["C", 0.5, 0.8333, 0.3517], ["C", 0.5, 0.3333, 0.3517], ["C", 0.6667, 0.6667, 0.3517], ["C", 0.8333, 0.0, 0.3517], ["C", 0.6667, 0.1667, 0.3517], ["C", 0.8333, 0.5, 0.3517], ["C", 0.0, 0.8333, 0.3517], ["C", 0.0, 0.3333, 0.3517], ["H", 0.1667, 0.6667, 0.3291], ["H", 0.3333, 0.0, 0.3291], ["H", 0.1667, 0.1667, 0.3291], ["H", 0.3333, 0.5, 0.3291], ["H", 0.5, 0.8333, 0.3291], ["H", 0.5, 0.3333, 0.3291], ["H", 0.6667, 0.6667, 0.3291], ["H", 0.8333, 0.0, 0.3291], ["H", 0.6667, 0.1667, 0.3291], ["H", 0.8333, 0.5, 0.3291], ["H", 0.0, 0.8333, 0.3291], ["H", 0.0, 0.3333, 0.3291], ["Si", 0.9996, 0.5092, 0.9994], ["Si", 0.1671, 0.8365, 0.001], ["Si", 0.9967, 0.9981, 0.9999], ["Si", 0.1577, 0.33, 0.999], ["Si", 0.328, 0.6626, 0.997], ["Si", 0.3321, 0.1667, 0.0005], ["Si", 0.4994, 0.4934, 0.9985], ["Si", 0.6689, 0.8307, 0.9986], ["Si", 0.5063, 0.0075, 0.9976], ["Si", 0.6706, 0.3343, 0.0022], ["Si", 0.8337, 0.6678, 0.0017], ["Si", 0.8344, 0.1665, 0.0029], ["C", 0.1686, 0.6689, 0.0131], ["C", 0.3367, 0.0018, 0.0126], ["C", 0.1635, 0.1659, 0.0127], ["C", 0.3316, 0.4973, 0.011], ["C", 0.4991, 0.8329, 0.0097], ["C", 0.5002, 0.3317, 0.0138], ["C", 0.6633, 0.6629, 0.0128], ["C", 0.8315, 0.9973, 0.0141], ["C", 0.6673, 0.1663, 0.0145], ["C", 0.8343, 0.5031, 0.0143], ["C", 0.9996, 0.8346, 0.0144], ["C", 0.9988, 0.3392, 0.0135], ["Si", 0.1673, 0.6668, 0.0527], ["Si", 0.3345, 0.0004, 0.0526], ["Si", 0.1658, 0.1665, 0.0527], ["Si", 0.3331, 0.4997, 0.0519], ["Si", 0.4995, 0.8333, 0.0515], ["Si", 0.4998, 0.3333, 0.0532], ["Si", 0.6656, 0.6658, 0.0527], ["Si", 0.8328, 0.9988, 0.0533], ["Si", 0.666, 0.1659, 0.0535], ["Si", 0.834, 0.5007, 0.0535], ["Si", 1.0, 0.8339, 0.0534], ["Si", 0.0003, 0.3352, 0.053], ["C", 0.1667, 0.5, 0.0662], ["C", 0.3333, 0.8333, 0.0662], ["C", 0.1667, 1.0, 0.0662], ["C", 0.3333, 0.3333, 0.0662], ["C", 0.5, 0.6667, 0.0662], ["C", 0.5, 0.1667, 0.0662], ["C", 0.6667, 0.5, 0.0662], ["C", 0.8333, 0.8333, 0.0662], ["C", 0.6667, 1.0, 0.0662], ["C", 0.8333, 0.3333, 0.0662], ["C", 0.0, 0.6667, 0.0662], ["C", 0.0, 0.1667, 0.0662], ["Si", 0.1667, 0.5, 0.106], ["Si", 0.3333, 0.8333, 0.106], ["Si", 0.1667, 1.0, 0.106], ["Si", 0.3333, 0.3333, 0.106], ["Si", 0.5, 0.6667, 0.106], ["Si", 0.5, 0.1667, 0.106], ["Si", 0.6667, 0.5, 0.106], ["Si", 0.8333, 0.8333, 0.106], ["Si", 0.6667, 1.0, 0.106], ["Si", 0.8333, 0.3333, 0.106], ["Si", 0.0, 0.6667, 0.106], ["Si", 0.0, 0.1667, 0.106], ["C", 0.1667, 0.6667, 0.1193], ["C", 0.3333, 0.0, 0.1193], ["C", 0.1667, 0.1667, 0.1193], ["C", 0.3333, 0.5, 0.1193], ["C", 0.5, 0.8333, 0.1193], ["C", 0.5, 0.3333, 0.1193], ["C", 0.6667, 0.6667, 0.1193], ["C", 0.8333, 0.0, 0.1193], ["C", 0.6667, 0.1667, 0.1193], ["C", 0.8333, 0.5, 0.1193], ["C", 0.0, 0.8333, 0.1193], ["C", 0.0, 0.3333, 0.1193], ["Si", 0.1667, 0.6667, 0.1591], ["Si", 0.3333, 0.0, 0.1591], ["Si", 0.1667, 0.1667, 0.1591], ["Si", 0.3333, 0.5, 0.1591], ["Si", 0.5, 0.8333, 0.1591], ["Si", 0.5, 0.3333, 0.1591], ["Si", 0.6667, 0.6667, 0.1591], ["Si", 0.8333, 0.0, 0.1591], ["Si", 0.6667, 0.1667, 0.1591], ["Si", 0.8333, 0.5, 0.1591], ["Si", 0.0, 0.8333, 0.1591], ["Si", 0.0, 0.3333, 0.1591], ["C", 1.0, 0.5, 0.1722], ["C", 0.1667, 0.8333, 0.1722], ["C", 0.0, 0.0, 0.1722], ["C", 0.1667, 0.3333, 0.1722], ["C", 0.3333, 0.6667, 0.1722], ["C", 0.3333, 0.1667, 0.1722], ["C", 0.5, 0.5, 0.1722], ["C", 0.6667, 0.8333, 0.1722], ["C", 0.5, 1.0, 0.1722], ["C", 0.6667, 0.3333, 0.1722], ["C", 0.8333, 0.6667, 0.1722], ["C", 0.8333, 0.1667, 0.1722], ["Si", 1.0, 0.5, 0.2121], ["Si", 0.1667, 0.8333, 0.2121], ["Si", 0.0, 0.0, 0.2121], ["Si", 0.1667, 0.3333, 0.2121], ["Si", 0.3333, 0.6667, 0.2121], ["Si", 0.3333, 0.1667, 0.2121], ["Si", 0.5, 0.5, 0.2121], ["Si", 0.6667, 0.8333, 0.2121], ["Si", 0.5, 1.0, 0.2121], ["Si", 0.6667, 0.3333, 0.2121], ["Si", 0.8333, 0.6667, 0.2121], ["Si", 0.8333, 0.1667, 0.2121], ["C", 0.1667, 0.6667, 0.2253], ["C", 0.3333, 0.0, 0.2253], ["C", 0.1667, 0.1667, 0.2253], ["C", 0.3333, 0.5, 0.2253], ["C", 0.5, 0.8333, 0.2253], ["C", 0.5, 0.3333, 0.2253], ["C", 0.6667, 0.6667, 0.2253], ["C", 0.8333, 0.0, 0.2253], ["C", 0.6667, 0.1667, 0.2253], ["C", 0.8333, 0.5, 0.2253], ["C", 0.0, 0.8333, 0.2253], ["C", 0.0, 0.3333, 0.2253], ["H", 0.1667, 0.6667, 0.2479], ["H", 0.3333, 0.0, 0.2479], ["H", 0.1667, 0.1667, 0.2479], ["H", 0.3333, 0.5, 0.2479], ["H", 0.5, 0.8333, 0.2479], ["H", 0.5, 0.3333, 0.2479], ["H", 0.6667, 0.6667, 0.2479], ["H", 0.8333, 0.0, 0.2479], ["H", 0.6667, 0.1667, 0.2479], ["H", 0.8333, 0.5, 0.2479], ["H", 0.0, 0.8333, 0.2479], ["H", 0.0, 0.3333, 0.2479], ["O", 0.0194, 0.2514, 0.7762], ["O", 0.6815, 0.0675, 0.6538], ["O", 0.4188, 0.2749, 0.8697], ["Ge", 0.66, 0.2183, 0.645], ["Ge", 0.2642, 0.2478, 0.887], ["Ge", 0.5165, 0.7377, 0.7206], ["O", 0.8066, 0.1956, 0.7063], ["O", 0.6099, 0.5299, 0.6648], ["Ge", 0.2725, 0.0549, 0.7435], ["O", 0.0271, 0.5049, 0.6123], ["O", 0.258, 0.1692, 0.8254], ["O", 0.3473, 0.6269, 0.9052], ["Ge", 0.8383, 0.3897, 0.8426], ["Ge", 0.5592, 0.8622, 0.7871], ["O", 0.9059, 0.575, 0.8401], ["O", 0.3115, 0.6467, 0.9624], ["O", 0.3131, 0.3834, 0.6552], ["Ge", 0.062, 0.1726, 0.7488], ["O", 0.1532, 0.8152, 0.8248], ["O", 0.3323, 0.1703, 0.9663], ["O", 0.9363, 0.3927, 0.8723], ["O", 0.3234, 0.3319, 0.9192], ["O", 0.8021, 0.6742, 0.615], ["O", 0.686, 0.8196, 0.9646], ["Ge", 0.9591, 0.3384, 0.6322], ["O", 0.9321, 0.7243, 0.7388], ["O", 0.1595, 0.8412, 0.967], ["Ge", 0.9664, 0.2588, 0.943], ["Ge", 0.5843, 0.8993, 0.6366], ["Ge", 0.0849, 0.7954, 0.7909], ["O", 0.6379, 0.2951, 0.6131], ["O", 0.1441, 0.3366, 0.6096], ["O", 0.6837, 0.7437, 0.7192], ["O", 0.5085, 0.5287, 0.6111], ["O", 0.1268, 0.3181, 0.9651], ["O", 0.8328, 0.1615, 0.9688], ["Ge", 0.0228, 0.7086, 0.9455], ["Ge", 0.2354, 0.7125, 0.632], ["Ge", 0.1347, 0.9426, 0.6822], ["O", 0.0791, 0.6479, 0.7735], ["O", 0.6868, 0.3411, 0.9683], ["O", 0.982, 0.9889, 0.9654], ["Ge", 0.0512, 0.6554, 0.7369], ["O", 0.0902, 0.2603, 0.7166], ["Ge", 0.8417, 0.8399, 0.946], ["O", 0.1353, 0.6954, 0.9195], ["O", 0.1859, 0.3603, 0.8727], ["O", 0.9608, 0.798, 0.685], ["O", 0.8469, 0.6801, 0.9668], ["O", 0.4865, 0.2481, 0.7991], ["O", 0.2457, 0.2049, 0.7603], ["O", 0.6927, 0.3816, 0.7152], ["O", 0.9323, 0.9893, 0.749], ["Ta", 0.1885, 0.2127, 0.6345], ["O", 0.904, 0.108, 0.8654], ["O", 0.3972, 0.5749, 0.7033], ["O", 0.4572, 0.5517, 0.8563], ["Ge", 0.2122, 0.5938, 0.9309], ["O", 0.6656, 0.8459, 0.6085], ["O", 0.9507, 0.7944, 0.9228], ["O", 0.4996, 0.7564, 0.7569], ["O", 0.3221, 0.1919, 0.6114], ["O", 0.6618, 0.5558, 0.8225], ["Ta", 0.451, 0.184, 0.8389], ["O", 0.1377, 0.0058, 0.7181], ["Ge", 0.523, 0.2531, 0.7029], ["Ta", 0.9261, 0.965, 0.8845], ["Ge", 0.3189, 0.8302, 0.8317], ["Ge", 0.8199, 0.3377, 0.7266], ["O", 0.7963, 0.2356, 0.923], ["O", 0.6511, 0.2807, 0.8458], ["O", 0.2169, 0.9526, 0.7735], ["O", 0.4132, 0.3294, 0.7055], ["O", 0.4035, 0.8175, 0.6513], ["O", 0.775, 0.2874, 0.7617], ["Ge", 0.8396, 0.6891, 0.8307], ["Ta", 0.8838, 0.8515, 0.7182], ["O", 0.997, 0.166, 0.9138], ["O", 0.846, 0.1955, 0.6093], ["O", 0.1509, 0.0895, 0.6646], ["O", 0.837, 0.3569, 0.6542], ["O", 0.8917, 0.313, 0.8165], ["O", 0.0281, 0.046, 0.6122], ["Ge", 0.9904, 0.2778, 0.8857], ["O", 0.3812, 0.4551, 0.7972], ["O", 0.0223, 0.2537, 0.6574], ["O", 0.5311, 0.0389, 0.9632], ["O", 0.5834, 0.7614, 0.8134], ["O", 0.2777, 0.6663, 0.8478], ["O", 0.1735, 0.8146, 0.6132], ["O", 0.8648, 0.8155, 0.8575], ["O", 0.5027, 0.4732, 0.9638], ["Ge", 0.4413, 0.4674, 0.6816], ["O", 0.2113, 0.7746, 0.7201], ["O", 0.1614, 0.6443, 0.6657], ["O", 0.9915, 0.4863, 0.7222], ["O", 0.5342, 0.2488, 0.9234], ["O", 0.5143, 0.9876, 0.6107], ["Ge", 0.3073, 0.7923, 0.687], ["O", 0.0017, 0.5371, 0.9649], ["Ge", 0.8429, 0.2134, 0.7857], ["Ge", 0.6465, 0.6477, 0.6352], ["Ge", 0.6463, 0.2012, 0.9436], ["O", 0.479, 0.8594, 0.7038], ["O", 0.2901, 0.9418, 0.6751], ["Ge", 0.5129, 0.5798, 0.8209], ["O", 0.4422, 0.1147, 0.7296], ["O", 0.4126, 0.8761, 0.7997], ["O", 0.405, 0.9964, 0.8501], ["O", 0.0713, 0.4176, 0.9204], ["O", 0.6208, 0.7717, 0.6559], ["O", 0.5271, 0.2098, 0.6678], ["O", 0.9193, 0.7835, 0.7994], ["Ge", 0.9468, 0.1776, 0.6913], ["Ge", 0.3164, 0.5644, 0.8712], ["O", 0.72, 0.0277, 0.7878], ["Ge", 0.4375, 0.3128, 0.9433], ["Ge", 0.3338, 0.2714, 0.7951], ["O", 0.3236, 0.6532, 0.609], ["O", 0.1347, 0.0646, 0.8843], ["O", 0.7899, 0.8924, 0.9135], ["O", 0.8881, 0.9958, 0.6923]]}, "structure_after_r2scan": {"lattice_angstrom": [[9.228, 5.328, 0.0], [-9.228, 5.328, 0.0], [0.0, 0.0, 47.494]], "sites_fractional": [["Si", 0.0022, 0.4986, 0.5773], ["Si", 0.1693, 0.8291, 0.5787], ["Si", 0.0014, 0.0027, 0.5779], ["Si", 0.1622, 0.3323, 0.5755], ["Si", 0.3329, 0.6617, 0.5744], ["Si", 0.3326, 0.169, 0.5765], ["Si", 0.5016, 0.5009, 0.5768], ["Si", 0.6643, 0.8342, 0.5756], ["Si", 0.506, 0.0039, 0.5783], ["Si", 0.6639, 0.326, 0.5787], ["Si", 0.8269, 0.6642, 0.5799], ["Si", 0.8334, 0.1673, 0.5746], ["C", 0.1658, 0.6649, 0.5633], ["C", 0.334, 1.0, 0.5657], ["C", 0.1659, 0.1671, 0.563], ["C", 0.3331, 0.4956, 0.5631], ["C", 0.4977, 0.8338, 0.5635], ["C", 0.5016, 0.3335, 0.5643], ["C", 0.667, 0.6676, 0.5636], ["C", 0.8342, 0.9997, 0.5636], ["C", 0.6669, 0.166, 0.5627], ["C", 0.8325, 0.4989, 0.5665], ["C", 0.9997, 0.831, 0.5669], ["C", 0.9994, 0.3345, 0.5624], ["Si", 0.1659, 0.6664, 0.5238], ["Si", 0.3335, 0.9997, 0.5248], ["Si", 0.1665, 0.1668, 0.5237], ["Si", 0.3334, 0.4985, 0.5236], ["Si", 0.4996, 0.834, 0.5239], ["Si", 0.5005, 0.3334, 0.5244], ["Si", 0.6671, 0.6666, 0.5241], ["Si", 0.8337, 0.9998, 0.5239], ["Si", 0.6662, 0.1665, 0.5237], ["Si", 0.833, 0.4997, 0.5251], ["Si", 0.9997, 0.8325, 0.5252], ["Si", 0.9999, 0.3339, 0.5233], ["C", 0.1667, 0.5, 0.5108], ["C", 0.3333, 0.8333, 0.5108], ["C", 0.1667, 1.0, 0.5108], ["C", 0.3333, 0.3333, 0.5108], ["C", 0.5, 0.6667, 0.5108], ["C", 0.5, 0.1667, 0.5108], ["C", 0.6667, 0.5, 0.5108], ["C", 0.8333, 0.8333, 0.5108], ["C", 0.6667, 1.0, 0.5108], ["C", 0.8333, 0.3333, 0.5108], ["C", 0.0, 0.6667, 0.5108], ["C", 0.0, 0.1667, 0.5108], ["Si", 0.1667, 0.5, 0.471], ["Si", 0.3333, 0.8333, 0.471], ["Si", 0.1667, 1.0, 0.471], ["Si", 0.3333, 0.3333, 0.471], ["Si", 0.5, 0.6667, 0.471], ["Si", 0.5, 0.1667, 0.471], ["Si", 0.6667, 0.5, 0.471], ["Si", 0.8333, 0.8333, 0.471], ["Si", 0.6667, 1.0, 0.471], ["Si", 0.8333, 0.3333, 0.471], ["Si", 0.0, 0.6667, 0.471], ["Si", 0.0, 0.1667, 0.471], ["C", 0.1667, 0.6667, 0.4577], ["C", 0.3333, 0.0, 0.4577], ["C", 0.1667, 0.1667, 0.4577], ["C", 0.3333, 0.5, 0.4577], ["C", 0.5, 0.8333, 0.4577], ["C", 0.5, 0.3333, 0.4577], ["C", 0.6667, 0.6667, 0.4577], ["C", 0.8333, 0.0, 0.4577], ["C", 0.6667, 0.1667, 0.4577], ["C", 0.8333, 0.5, 0.4577], ["C", 0.0, 0.8333, 0.4577], ["C", 0.0, 0.3333, 0.4577], ["Si", 0.1667, 0.6667, 0.4179], ["Si", 0.3333, 0.0, 0.4179], ["Si", 0.1667, 0.1667, 0.4179], ["Si", 0.3333, 0.5, 0.4179], ["Si", 0.5, 0.8333, 0.4179], ["Si", 0.5, 0.3333, 0.4179], ["Si", 0.6667, 0.6667, 0.4179], ["Si", 0.8333, 0.0, 0.4179], ["Si", 0.6667, 0.1667, 0.4179], ["Si", 0.8333, 0.5, 0.4179], ["Si", 0.0, 0.8333, 0.4179], ["Si", 0.0, 0.3333, 0.4179], ["C", 1.0, 0.5, 0.4048], ["C", 0.1667, 0.8333, 0.4048], ["C", 0.0, 0.0, 0.4048], ["C", 0.1667, 0.3333, 0.4048], ["C", 0.3333, 0.6667, 0.4048], ["C", 0.3333, 0.1667, 0.4048], ["C", 0.5, 0.5, 0.4048], ["C", 0.6667, 0.8333, 0.4048], ["C", 0.5, 1.0, 0.4048], ["C", 0.6667, 0.3333, 0.4048], ["C", 0.8333, 0.6667, 0.4048], ["C", 0.8333, 0.1667, 0.4048], ["Si", 1.0, 0.5, 0.3649], ["Si", 0.1667, 0.8333, 0.3649], ["Si", 0.0, 0.0, 0.3649], ["Si", 0.1667, 0.3333, 0.3649], ["Si", 0.3333, 0.6667, 0.3649], ["Si", 0.3333, 0.1667, 0.3649], ["Si", 0.5, 0.5, 0.3649], ["Si", 0.6667, 0.8333, 0.3649], ["Si", 0.5, 1.0, 0.3649], ["Si", 0.6667, 0.3333, 0.3649], ["Si", 0.8333, 0.6667, 0.3649], ["Si", 0.8333, 0.1667, 0.3649], ["C", 0.1667, 0.6667, 0.3517], ["C", 0.3333, 0.0, 0.3517], ["C", 0.1667, 0.1667, 0.3517], ["C", 0.3333, 0.5, 0.3517], ["C", 0.5, 0.8333, 0.3517], ["C", 0.5, 0.3333, 0.3517], ["C", 0.6667, 0.6667, 0.3517], ["C", 0.8333, 0.0, 0.3517], ["C", 0.6667, 0.1667, 0.3517], ["C", 0.8333, 0.5, 0.3517], ["C", 0.0, 0.8333, 0.3517], ["C", 0.0, 0.3333, 0.3517], ["H", 0.1667, 0.6667, 0.3291], ["H", 0.3333, 0.0, 0.3291], ["H", 0.1667, 0.1667, 0.3291], ["H", 0.3333, 0.5, 0.3291], ["H", 0.5, 0.8333, 0.3291], ["H", 0.5, 0.3333, 0.3291], ["H", 0.6667, 0.6667, 0.3291], ["H", 0.8333, 0.0, 0.3291], ["H", 0.6667, 0.1667, 0.3291], ["H", 0.8333, 0.5, 0.3291], ["H", 0.0, 0.8333, 0.3291], ["H", 0.0, 0.3333, 0.3291], ["Si", 0.0, 0.5087, 0.9995], ["Si", 0.1683, 0.8368, 0.0012], ["Si", 0.9975, 0.9977, 0.9998], ["Si", 0.158, 0.3301, 0.9987], ["Si", 0.331, 0.6624, 0.9978], ["Si", 0.3323, 0.1666, 0.0009], ["Si", 0.4994, 0.4938, 0.9989], ["Si", 0.6672, 0.8325, 0.9993], ["Si", 0.5066, 0.0072, 0.9981], ["Si", 0.6687, 0.3341, 0.0025], ["Si", 0.8325, 0.6679, 0.0012], ["Si", 0.8354, 0.1686, 0.0022], ["C", 0.1694, 0.6688, 0.0128], ["C", 0.3368, 0.0018, 0.0128], ["C", 0.1636, 0.1658, 0.0125], ["C", 0.3318, 0.4966, 0.0113], ["C", 0.4987, 0.8334, 0.0104], ["C", 0.4999, 0.3321, 0.0141], ["C", 0.6634, 0.6642, 0.0128], ["C", 0.8326, 0.9992, 0.0136], ["C", 0.6683, 0.1672, 0.0144], ["C", 0.8339, 0.5031, 0.0138], ["C", 0.9998, 0.8338, 0.014], ["C", 0.9995, 0.3396, 0.0134], ["Si", 0.1674, 0.6666, 0.0527], ["Si", 0.3345, 0.0003, 0.0527], ["Si", 0.1656, 0.1663, 0.0526], ["Si", 0.3329, 0.4991, 0.052], ["Si", 0.4995, 0.8334, 0.0519], ["Si", 0.4997, 0.3333, 0.0533], ["Si", 0.6657, 0.6657, 0.0528], ["Si", 0.8331, 0.9994, 0.0531], ["Si", 0.6663, 0.1661, 0.0535], ["Si", 0.8339, 0.5008, 0.0534], ["Si", 0.9998, 0.8336, 0.0533], ["Si", 0.0003, 0.3353, 0.053], ["C", 0.1667, 0.5, 0.0662], ["C", 0.3333, 0.8333, 0.0662], ["C", 0.1667, 1.0, 0.0662], ["C", 0.3333, 0.3333, 0.0662], ["C", 0.5, 0.6667, 0.0662], ["C", 0.5, 0.1667, 0.0662], ["C", 0.6667, 0.5, 0.0662], ["C", 0.8333, 0.8333, 0.0662], ["C", 0.6667, 1.0, 0.0662], ["C", 0.8333, 0.3333, 0.0662], ["C", 0.0, 0.6667, 0.0662], ["C", 0.0, 0.1667, 0.0662], ["Si", 0.1667, 0.5, 0.106], ["Si", 0.3333, 0.8333, 0.106], ["Si", 0.1667, 1.0, 0.106], ["Si", 0.3333, 0.3333, 0.106], ["Si", 0.5, 0.6667, 0.106], ["Si", 0.5, 0.1667, 0.106], ["Si", 0.6667, 0.5, 0.106], ["Si", 0.8333, 0.8333, 0.106], ["Si", 0.6667, 1.0, 0.106], ["Si", 0.8333, 0.3333, 0.106], ["Si", 0.0, 0.6667, 0.106], ["Si", 0.0, 0.1667, 0.106], ["C", 0.1667, 0.6667, 0.1193], ["C", 0.3333, 0.0, 0.1193], ["C", 0.1667, 0.1667, 0.1193], ["C", 0.3333, 0.5, 0.1193], ["C", 0.5, 0.8333, 0.1193], ["C", 0.5, 0.3333, 0.1193], ["C", 0.6667, 0.6667, 0.1193], ["C", 0.8333, 0.0, 0.1193], ["C", 0.6667, 0.1667, 0.1193], ["C", 0.8333, 0.5, 0.1193], ["C", 0.0, 0.8333, 0.1193], ["C", 0.0, 0.3333, 0.1193], ["Si", 0.1667, 0.6667, 0.1591], ["Si", 0.3333, 0.0, 0.1591], ["Si", 0.1667, 0.1667, 0.1591], ["Si", 0.3333, 0.5, 0.1591], ["Si", 0.5, 0.8333, 0.1591], ["Si", 0.5, 0.3333, 0.1591], ["Si", 0.6667, 0.6667, 0.1591], ["Si", 0.8333, 0.0, 0.1591], ["Si", 0.6667, 0.1667, 0.1591], ["Si", 0.8333, 0.5, 0.1591], ["Si", 0.0, 0.8333, 0.1591], ["Si", 0.0, 0.3333, 0.1591], ["C", 1.0, 0.5, 0.1722], ["C", 0.1667, 0.8333, 0.1722], ["C", 0.0, 0.0, 0.1722], ["C", 0.1667, 0.3333, 0.1722], ["C", 0.3333, 0.6667, 0.1722], ["C", 0.3333, 0.1667, 0.1722], ["C", 0.5, 0.5, 0.1722], ["C", 0.6667, 0.8333, 0.1722], ["C", 0.5, 1.0, 0.1722], ["C", 0.6667, 0.3333, 0.1722], ["C", 0.8333, 0.6667, 0.1722], ["C", 0.8333, 0.1667, 0.1722], ["Si", 1.0, 0.5, 0.2121], ["Si", 0.1667, 0.8333, 0.2121], ["Si", 0.0, 0.0, 0.2121], ["Si", 0.1667, 0.3333, 0.2121], ["Si", 0.3333, 0.6667, 0.2121], ["Si", 0.3333, 0.1667, 0.2121], ["Si", 0.5, 0.5, 0.2121], ["Si", 0.6667, 0.8333, 0.2121], ["Si", 0.5, 1.0, 0.2121], ["Si", 0.6667, 0.3333, 0.2121], ["Si", 0.8333, 0.6667, 0.2121], ["Si", 0.8333, 0.1667, 0.2121], ["C", 0.1667, 0.6667, 0.2253], ["C", 0.3333, 0.0, 0.2253], ["C", 0.1667, 0.1667, 0.2253], ["C", 0.3333, 0.5, 0.2253], ["C", 0.5, 0.8333, 0.2253], ["C", 0.5, 0.3333, 0.2253], ["C", 0.6667, 0.6667, 0.2253], ["C", 0.8333, 0.0, 0.2253], ["C", 0.6667, 0.1667, 0.2253], ["C", 0.8333, 0.5, 0.2253], ["C", 0.0, 0.8333, 0.2253], ["C", 0.0, 0.3333, 0.2253], ["H", 0.1667, 0.6667, 0.2479], ["H", 0.3333, 0.0, 0.2479], ["H", 0.1667, 0.1667, 0.2479], ["H", 0.3333, 0.5, 0.2479], ["H", 0.5, 0.8333, 0.2479], ["H", 0.5, 0.3333, 0.2479], ["H", 0.6667, 0.6667, 0.2479], ["H", 0.8333, 0.0, 0.2479], ["H", 0.6667, 0.1667, 0.2479], ["H", 0.8333, 0.5, 0.2479], ["H", 0.0, 0.8333, 0.2479], ["H", 0.0, 0.3333, 0.2479], ["O", 0.0095, 0.1909, 0.7742], ["O", 0.6953, 0.0338, 0.6548], ["O", 0.4144, 0.2206, 0.8688], ["Ge", 0.6554, 0.1704, 0.6377], ["Ge", 0.2764, 0.2052, 0.8904], ["Ge", 0.51, 0.6814, 0.7203], ["O", 0.8018, 0.1403, 0.7087], ["O", 0.608, 0.4802, 0.6643], ["Ge", 0.2714, 0.0003, 0.7418], ["O", 0.0271, 0.4955, 0.6128], ["O", 0.2503, 0.1019, 0.8242], ["O", 0.3661, 0.5999, 0.9042], ["Ge", 0.8239, 0.2993, 0.8406], ["Ge", 0.5491, 0.7911, 0.7854], ["O", 0.9048, 0.4835, 0.8335], ["O", 0.3254, 0.647, 0.963], ["O", 0.3076, 0.3542, 0.6551], ["Ge", 0.0637, 0.1221, 0.7466], ["O", 0.1452, 0.7478, 0.8229], ["O", 0.334, 0.17, 0.9666], ["O", 0.9268, 0.2997, 0.869], ["O", 0.3401, 0.322, 0.9183], ["O", 0.8042, 0.6567, 0.6148], ["O", 0.6812, 0.8252, 0.965], ["Ge", 0.9632, 0.3215, 0.6316], ["O", 0.9356, 0.678, 0.7368], ["O", 0.1665, 0.8443, 0.967], ["Ge", 0.9706, 0.2702, 0.9409], ["Ge", 0.5973, 0.8605, 0.6418], ["Ge", 0.0817, 0.736, 0.7886], ["O", 0.6515, 0.3023, 0.6126], ["O", 0.1345, 0.3201, 0.6107], ["O", 0.6826, 0.6995, 0.7203], ["O", 0.5054, 0.5094, 0.6112], ["O", 0.1267, 0.3188, 0.9649], ["O", 0.8358, 0.1728, 0.9679], ["Ge", 0.0563, 0.7042, 0.9445], ["Ge", 0.2334, 0.6936, 0.6306], ["Ge", 0.1341, 0.9075, 0.6803], ["O", 0.0808, 0.5937, 0.7705], ["O", 0.6737, 0.3377, 0.9682], ["O", 0.9817, 0.9816, 0.965], ["Ge", 0.0516, 0.6056, 0.7341], ["O", 0.0875, 0.2113, 0.7149], ["Ge", 0.8335, 0.8298, 0.949], ["O", 0.1809, 0.7046, 0.9202], ["O", 0.1871, 0.3016, 0.8732], ["O", 0.9633, 0.7577, 0.6832], ["O", 0.8415, 0.68, 0.9658], ["O", 0.4839, 0.1854, 0.7998], ["O", 0.2456, 0.1514, 0.7597], ["O", 0.6804, 0.3241, 0.7146], ["O", 0.9351, 0.9378, 0.7481], ["Ta", 0.1785, 0.1848, 0.6342], ["O", 0.9264, 0.0166, 0.8669], ["O", 0.3965, 0.5163, 0.7044], ["O", 0.4578, 0.5092, 0.8568], ["Ge", 0.2395, 0.5847, 0.9306], ["O", 0.659, 0.8332, 0.6095], ["O", 0.9736, 0.7717, 0.9211], ["O", 0.4696, 0.683, 0.7561], ["O", 0.3185, 0.1809, 0.6109], ["O", 0.661, 0.4909, 0.8269], ["Ta", 0.4391, 0.1177, 0.8395], ["O", 0.1372, 0.9638, 0.7169], ["Ge", 0.5192, 0.1934, 0.699], ["Ta", 0.9491, 0.8723, 0.8883], ["Ge", 0.3077, 0.762, 0.8327], ["Ge", 0.8123, 0.2883, 0.7262], ["O", 0.8029, 0.2521, 0.9229], ["O", 0.6389, 0.2074, 0.8469], ["O", 0.2133, 0.8975, 0.772], ["O", 0.4054, 0.2661, 0.7021], ["O", 0.4106, 0.7978, 0.6499], ["O", 0.7807, 0.2479, 0.7622], ["Ge", 0.8467, 0.6104, 0.8306], ["Ta", 0.8829, 0.8051, 0.7168], ["O", 0.9849, 0.1461, 0.917], ["O", 0.8381, 0.1824, 0.609], ["O", 0.1516, 0.054, 0.6625], ["O", 0.8271, 0.3144, 0.6533], ["O", 0.8467, 0.1883, 0.817], ["O", 0.0202, 0.0293, 0.6118], ["Ge", 0.9842, 0.1872, 0.8819], ["O", 0.3849, 0.3942, 0.7989], ["O", 0.0169, 0.2208, 0.6573], ["O", 0.5345, 0.0355, 0.9636], ["O", 0.5967, 0.6986, 0.8097], ["O", 0.2569, 0.5961, 0.8487], ["O", 0.18, 0.8074, 0.6136], ["O", 0.8902, 0.7278, 0.86], ["O", 0.5035, 0.4738, 0.964], ["Ge", 0.4382, 0.4142, 0.681], ["O", 0.2168, 0.7266, 0.7193], ["O", 0.1666, 0.6196, 0.6642], ["O", 0.9829, 0.4359, 0.7194], ["O", 0.5348, 0.2374, 0.9237], ["O", 0.5318, 0.0159, 0.6125], ["Ge", 0.3133, 0.7588, 0.6859], ["O", 0.0023, 0.5369, 0.9644], ["Ge", 0.8278, 0.1403, 0.7819], ["Ge", 0.6464, 0.6015, 0.6356], ["Ge", 0.6526, 0.1983, 0.9445], ["O", 0.4823, 0.8073, 0.7023], ["O", 0.2947, 0.9112, 0.6768], ["Ge", 0.5174, 0.5217, 0.822], ["O", 0.4408, 0.0614, 0.7278], ["O", 0.415, 0.8109, 0.8025], ["O", 0.3852, 0.9281, 0.8511], ["O", 0.09, 0.4231, 0.9196], ["O", 0.6271, 0.7264, 0.6574], ["O", 0.5289, 0.1593, 0.664], ["O", 0.9115, 0.7095, 0.7991], ["Ge", 0.9387, 0.1328, 0.6899], ["Ge", 0.3108, 0.5073, 0.8729], ["O", 0.6992, 0.9572, 0.7769], ["Ge", 0.4525, 0.3118, 0.945], ["Ge", 0.3329, 0.2103, 0.7949], ["O", 0.3224, 0.6366, 0.6083], ["O", 0.151, 0.0214, 0.8921], ["O", 0.7978, 0.8465, 0.9129], ["O", 0.8881, 0.9514, 0.6915]]}, "definitions": "The barrier for holes is the channel's valence edge less the insulator's, and that for electrons is the insulator's conduction edge less the channel's. By our own rule, the glass's valence edge passes over one filled level for every 20 anions, which in oxides usually puts it 0.2 to 0.7 eV under the highest, and with nitrogen can put it further. Its conduction edge passes over up to as many empty levels that are spread over fewer than ten atoms.", "run_times": ["r²SCAN and HSE06 on the channel's crystal (8 atoms): 8 s on 16 vCPUs (Intel Xeon).", "melt, quench and vibrations of the glass with PET-MAD, 6 runs (113 atoms): 2,566 to 3,112 s each on 4 vCPUs (AMD EPYC).", "r²SCAN relaxation of the glass in the DFT code, 6 runs (113 atoms): 136 to 574 s each on 16 vCPUs (AMD EPYC, Intel Xeon).", "levels of the glass in the DFT code, once with HSE06 and twice with dielectric-dependent PBE0, 6 runs (113 atoms): 417 to 1,131 s each on 16 vCPUs (AMD EPYC, Intel Xeon).", "melt and quench of the insulator on the channel with PET-MAD, 10 runs (290 atoms): 890 to 2,941 s each on 16 vCPUs (AMD EPYC, Intel Xeon).", "r²SCAN relaxation of the stack in the DFT code, 10 runs (386 atoms): 218 to 754 s each on 16 vCPUs (AMD EPYC, Intel Xeon)."]}